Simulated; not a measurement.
{"formula": "NaGdPd2F8", "space_group": "I422", "property": "Mössbauer parameters", "of": {"nucleus": "155Gd"}, "method": {"name": "r²SCAN", "program": "dft", "known_error": "In our tests its isomer shifts missed 17 measured ones by 0.02 mm/s on average, of a range of 0.7."}, "notes": ["The parameters are for atoms at rest. Velocities are for the γ ray of 86.5 keV. The coupling is eQVzz, for the ground level's tabulated quadrupole moment Q of +1270 mb (Stone, IAEA, INDC(NDS)-0833, 2021).", "The isomer shift is against a source in SmPd₃, from the density at the nucleus by a straight line that is fitted to the measured shifts of 17 sites. Thirteen of those sites are in closely related silicides, and none is in an oxide. In our tests on three metals, Vzz was 0.4 to 1.6 times the measured one.", "Spin–orbit coupling is left out, which can move the gradients at and beside Gd. In our tests it moved some heavy elements' by next to nothing, and Bi's in Bi₂Se₃ by over half.", "The gradients are those of the magnetic state, whose order, uneven filling of the orbitals or slight distortion can give a site a gradient or an asymmetry that the structure's symmetry forbids.", "The remaining notes are on the crystal's structure and ground state.", "The gap of a halide in r²SCAN is typically 25 to 35% too narrow, by our tests.", "r²SCAN can choose the wrong magnetic order, or give one to a crystal that really has none."], "caution": "The crystal's structure or ground state is in some doubt; see the notes after the results.", "structure": {"cell": {"a": 5.535, "c": 10.557}, "sites": [["Na", "2a", 0, 0, 0], ["Gd", "2b", 0, 0, 0.5], ["Pd", "4d", 0, 0.5, 0.25], ["F", "16k", 0.1691, 0.3162, 0.6145]], "relaxed_in": "r²SCAN", "starting_structure": "a calculated one, made by putting other elements into a structure from the Materials Project or the Crystallography Open Database and relaxing it with the learned potential PET-OMat"}, "values": {"sites": {"Gd": {"isomer_shift_mm_per_s": 0.63, "quadrupole_coupling_mm_per_s": 5.5, "Vzz_1e21_V_per_m2": 12.5, "asymmetry": 0, "Vzz_axis": "along c"}}}, "ground_state": {"method": "r²SCAN", "program": "dft", "energy_above_hull_meV_per_atom": 27, "magnetic_order": "ferromagnetic", "kind_of_order_is_decided_in_this_method": false}, "notes_on_the_results": {"notes": ["No hyperfine field is given, since in our tests at Eu and Gd its contact part was 3 to 8 times the whole measured field.", "The remaining notes are on the crystal's structure and ground state.", "The magnetic order is undecided, since the lowest states are too close to rank with confidence."]}, "run_times": {"this_property": ["r²SCAN single point with electric field gradients (12 atoms, 256 k-points, spin-polarised): 2.6 min on 4 vCPUs (Intel Xeon)."]}}